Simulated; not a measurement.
{"formula": "Ni8Rh6Zn", "space_group": "P-1", "property": "plasma frequency and Fermi velocity", "method": {"name": "r²SCAN", "program": "The DFT code and BoltzTraP2 26.3.1", "known_error": "In our tests on 28 metals, its plasma frequencies missed the measured ones by 13% in the median and were mostly too high, most of all in the magnets Fe and FeSn, at 1.7 and 2.6 times the measured."}, "notes": ["BoltzTraP2 interpolated the bands from 14587 irreducible k-points. The sums over the Fermi surface are at 300 K, without spin–orbit coupling. The plasma frequency is Drude's, unscreened. All electrons are taken to have one mean free path λ, which isn't calculated. Correlations that make electrons heavier are left out.", "These are the figures of the magnetic order that is given, and can change much with that order.", "The remaining notes are on the crystal's structure and ground state.", "r²SCAN can give a metal moments that are too large, or that the real one lacks, and can choose the wrong order."], "caution": "The crystal's structure or ground state is in some doubt; see the notes after the results.", "values": {"plasma_frequency_eV": 3.49, "rms_fermi_velocity_1e5_m_per_s": 2.4, "resistivity_times_mean_free_path_1e-16_ohm_m2": 12.5, "lowest_plasma_frequency_eV": 3.09, "highest_plasma_frequency_eV": 3.93, "resistivity_times_mean_free_path_along_best_axis_1e-16_ohm_m2": 11.9, "resistivity_times_mean_free_path_along_worst_axis_1e-16_ohm_m2": 13.7, "spin_polarisation_of_current_percent": 31}, "structure": {"cell": {"a": 4.517, "b": 6.807, "c": 6.803, "alpha": 73.18, "beta": 71.26, "gamma": 70.91}, "sites": [["Ni", "2i", -0.0011, 0.6683, 0.6682], ["Ni", "2i", 0.3975, 0.201, 0.0043], ["Ni", "2i", 0.4, 0.5312, 0.3363], ["Ni", "2i", 0.4021, 0.8626, 0.6665], ["Rh", "2i", 0.2017, 0.2734, 0.6595], ["Rh", "2i", 0.2048, 0.599, 0.997], ["Rh", "2i", 0.2088, 0.9348, 0.3318], ["Zn", "1a", 0, 0, 0]], "relaxed_in": "r²SCAN", "starting_structure": "a calculated one from the Alexandria database"}, "ground_state": {"method": "r²SCAN", "program": "dft", "energy_above_hull_meV_per_atom": 35, "magnetic_order": "ferromagnetic"}, "notes_on_the_results": {"notes": ["The plasma frequency is 3.93 eV at 3° from [01−1], 3.39 at 2° from [111] and 3.09 at 18° from the normal to the bc plane, with a root mean square of 3.49.", "The resistivity times λ is 11.9 × 10⁻¹⁶ Ω m² at 24° from [110], 12.0 at 3° from c and 13.7 at 18° from the normal to the bc plane, with a harmonic mean of 12.5.", "The mean plasma frequency is 2.83 eV for the majority spin and 2.05 eV for the minority spin, which add in squares. In these sums the two spins have 0.25 and 0.73 states per eV and atom, with root-mean-square velocities of 3.84 and 1.64 × 10⁵ m/s. With one relaxation time, the current's spin polarisation is 31%, in favour of the majority spin.", "The remaining notes are on the crystal's structure and ground state.", "The ground state leaves out spin–orbit coupling, which is strong on Rh, and can change or remove the moments, and with them the order and any gap."]}, "run_times": {"this_property": ["r²SCAN single point with band energies, 87 runs (15 atoms, 616 k-points, spin-polarised): from 62 s (bands at 160 k-points) to 5.0 min (bands at 286 k-points) on 16 vCPUs, summing to 3.6 h.", "BoltzTraP2, band interpolation and Boltzmann transport, 3 runs (15 atoms, 26 bands): from 13 s (218 irreducible k-points) to 26 s (1,634 irreducible k-points) on 4 vCPUs (Intel Xeon), summing to 60 s.", "BoltzTraP2, band interpolation and Boltzmann transport, 2 runs (15 atoms, 26 bands): 81 s (4,969 irreducible k-points) and 8.4 min (14,587 irreducible k-points) on 32 vCPUs (AMD EPYC).", "Together these used 63 vCPU-hours."]}}